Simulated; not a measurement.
{"formula": "BaFe2IrO6(O2)", "space_group": "C2/m", "property": "orbital make-up of the electronic states", "method": {"name": "r²SCAN+U (U = 2.5 eV on Fe), with Löwdin's projections of the states", "program": "our DFT code", "known_error": "In our tests on eleven compounds of Cr to Ni, VASP's U, which acts on other orbitals than our DFT code's, gave the d states 1 to 9 points more of the valence edge, in one made the lowest empty state another band's, and moved the d states' centre up by up to 0.4 eV and the anion's p down by up to 0.6 in the five where those were compared, while another choice of orbitals often changes a share by 10 to 60% of itself."}, "notes": ["Our DFT code projects the states on free atoms' orbitals, made orthogonal by Löwdin's method, and our own script averages over energy, so counts and shares are approximate.", "A shell's centre is the mean energy of the middle 80% of its filled states, over all its element's atoms, and its marks are the means around their 10% and 90% points. Its count includes its share of the bonds, so a formally empty shell has one too.", "What a shell has below the lowest energy that is counted, as in the 2s bands of N, O and F, is left out, so its count can be short.", "Energies are from the Fermi level, and states are counted down to −12 eV, or −17 for Ba 5p. A shell may have gaps between its marks, so its centre is a mean and needn't be a level. Weight in a distant band can pull a mark far out, and the centre too.", "The U lowers the filled states of the shell that it acts on and raises the empty ones, so these figures depend on its size.", "Densities of states are of both spins, and are converged to about 5%, except beside narrow peaks and in dips. Those at the Fermi level are averaged over about 0.1 eV, so beside a steep edge they take in its tail.", "The rest of the states lies in shells that aren't named, such as most elements' outer s, or in no orbital, as between the atoms. Most metals' empty p shells aren't projected on, so their neighbours' counts and shares take in part of that weight.", "The empty d shell of Ba is projected on for the shares, and not for the counts.", "The d shell of Ba is wide enough to take in part of the neighbours' states, so its weight at the Fermi level can be too high.", "These states are calculated without spin–orbit coupling, which would split Ba 5p and Ir 5d.", "The remaining notes are on the crystal's structure and ground state.", "The ground state's two gaps alone don't show whether spin–orbit coupling has inverted the bands.", "The magnetic orders were compared without spin–orbit coupling, which is strong on Ir, and can change which is lowest.", "r²SCAN+U can choose the wrong magnetic order, or give one to a crystal that really has none."], "caution": "The crystal's structure or ground state is in some doubt; see the notes after the results.", "values": {"filled_shells": {"Ba 5p": {"electrons_per_atom": 5.9, "centre_eV": -11.58, "lower_mark_eV": -11.8, "upper_mark_eV": -10.2}, "Fe 3d": {"electrons_per_atom": 5.7, "centre_eV": -6.32, "lower_mark_eV": -7.9, "upper_mark_eV": -2.4}, "Ir 5d": {"electrons_per_atom": 6.1, "centre_eV": -5.32, "lower_mark_eV": -7.7, "upper_mark_eV": -1.0}, "O 2p": {"electrons_per_atom": 4.9, "centre_eV": -3.79, "lower_mark_eV": -7.3, "upper_mark_eV": -1.1}}, "states_at_the_fermi_level_per_eV_per_atom": 0.07, "mean_states_per_eV_per_atom_in_ranges_from_the_fermi_level": {"−1.5 to 0 eV": 0.45, "−0.3 to 0 eV": 0.085, "0 to 0.3 eV": 0.051, "0 to 1.5 eV": 0.22}, "shares_at_the_fermi_level_percent": {"O 2p": 59, "Ir 5d": 36, "Fe 3d": 2, "Ba 5d": 1, "the rest": 2}, "states_at_the_fermi_level_per_eV_per_atom_of_its_element": {"Ba 5d": 0.009, "Fe 3d": 0.01, "Ir 5d": 0.3, "O 2p": 0.062}}, "structure": {"cell": {"a": 6.614, "b": 6.36, "c": 7.417, "beta": 91.72}, "sites": [["Ba", "2a", 0, 0, 0], ["Fe", "4i", 0.4813, 0, 0.6893], ["Ir", "2c", 0, 0, 0.5], ["O", "4i", 0.2901, 0, 0.4925], ["O", "4i", 0.4043, 0, 0.9486], ["O", "8j", 0.0147, 0.203, 0.6918]], "relaxed_in": "r²SCAN+U (U = 2.5 eV on Fe)", "starting_structure": "a calculated one from the Alexandria database"}, "ground_state": {"method": "r²SCAN+U", "program": "our DFT code", "energy_above_hull_meV_per_atom": 153, "magnetic_order": "antiferromagnetic"}, "notes_on_the_results": {"notes": ["Within 1.5 eV of the Fermi level the density of states, per eV and atom and averaged over about 0.1 eV, is highest (0.80) at −0.90 eV. Unaveraged, it is under 0.002, as in a gap or a very light band, from about +1.27 to +1.48 eV.", "The remaining notes are on the crystal's structure and ground state.", "The electrons with a U may settle in several states, and this is the lowest that a search found in this cell.", "The crystal comes out as a metal with its U, which suits insulators: a U favours moments, and an order of charges or orbitals that would open a gap can be missed."]}, "run_times": {"this_property": ["Our DFT code, r²SCAN+U single point with density of states, 2 runs (24 atoms, 192 k-points, 980-point k-mesh for the density of states, spin-polarised): 3.4 to 3.6 min each on 16 vCPUs (AMD EPYC).", "Of these, the runs added for the analysis of the shells (methods run: r²SCAN+U) used 54 vCPU-minutes.", "Of these, the runs added for the analysis of the Fermi level (methods run: r²SCAN+U) used 58 vCPU-minutes.", "A calculation may also rest on runs that weren't added for it."]}}